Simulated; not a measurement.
{"material": "amorphous SiO₂/largely crystalline HfO₂ with an oxide layer of 50% Dy and 50% La", "family": "dipole layers between amorphous silica and largely crystalline hafnia", "design": {"dopant": "La", "codopant": "Dy", "share": 50}, "added_cations_1e14_per_cm2": {"Dy": 3.63, "La": 3.63}, "method": "Learned potentials made this structure. NEP89 quenched the two films, and PET-MAD relaxed them, and then, with every mass set to 25 u, melted the middle of the stack at 5000 K, held it at 3200 K for 4.5 ps, cooled it to 1400 K in 9 ps and then to 100 K, and relaxed it. r²SCAN in our DFT code at 500 eV (PAW, Γ point, dipole correction) then relaxed it for up to 12 steps, towards 0.12 eV/Å. Atoms tagged 0 stayed where the potentials put them, and those tagged 2 moved as one body. The undoped stacks' and crystalline oxides' values were calculated beforehand in our DFT code, with the same PAW files. A threshold shift is the vacuum step of a blank, which is the same stack with a layer of HfO₂, less this stack's. The learned potential is poor for open 4f shells, so it melted Y in place of Dy, and only the DFT relaxation tells the two apart. There Dy is trivalent, with its 4f electrons held in the core, so their levels are left out of the gap.", "check_against_measurements": "This method missed its check: for six elements, differences between mean shifts were 0.32 V off, where 0.25 was allowed and predicting no change gives 0.44. That supports a large change's direction, and not its size. The other quantities are unchecked. Measured with Dy alone, in other stacks: about −0.25 V from a 1 nm cap, of which an unknown share reached the interface (Van Elshocht et al., Journal of Vacuum Science and Technology B 27, 209, 2009).", "limits": "There is no silicon channel, gate metal or fixed charge, and the layer was put at the interface by hand. The potentials have no explicit long-range electrostatics. PET-MAD's energies favour large dipoles more than r²SCAN's do, so it probably exaggerates differences between layers. The slab's free faces can set its gap. The melt's height is fixed by an assumed volume for each oxide, which the added thickness mostly repeats.", "note": "This is one small glass. Its step scatters from glass to glass by 0.6 to 1.2 V, depending on the layer, so only the mean of many is a prediction. A state's shares are as our DFT code divides it among the atoms, and another division would give other shares.", "caution": "Some of these results are doubtful; see the notes after them.", "zero_of_the_shifts": "The blank only adds HfO₂ to HfO₂, which should shift nothing, yet its vacuum step lies 0.26 ± 0.05 V from that of the stack with no layer, for an unknown cause. So the zero of these shifts is unsure by about that much, and those from the blank were mostly more negative than the measured ones.", "threshold_shift_of_all_cells_V": {"mean": -0.479, "standard_error": 0.073, "cells": 128, "mean_from_the_stack_with_no_layer": -0.215}, "r2SCAN": {"vacuum_step_hafnia_less_silica_eV": -1.069, "slab_gap_eV": 4.065, "highest_filled_state_shares": {"O": 0.96, "Si": 0.0, "Hf": 0.04, "La": 0.0, "Dy": 0.0}, "lowest_empty_state_shares": {"O": 0.58, "Si": 0.03, "Hf": 0.13, "La": 0.17, "Dy": 0.08}, "threshold_shift_V": -0.282, "largest_force_left_eV_per_angstrom": 0.079, "dopants": {"Dy": {"effective_coordination_number": 4.0, "oxygen_bond_angstrom": 2.176, "share_of_its_oxygens_on_Si": 0.71, "share_of_its_oxygens_on_Hf": 0.29}, "La": {"effective_coordination_number": 5.67, "oxygen_bond_angstrom": 2.44, "share_of_its_oxygens_on_Si": 0.26, "share_of_its_oxygens_on_Hf": 0.68}}, "Si_O_Si_bridges": 42, "oxygens_on_one_Si": 12, "O_O_bonds": 0}, "structure_from_the_learned_potentials": {"cell_angstrom": [10.5, 10.5, 29.0], "elements": "O O O O Si O O Si O Si O Si O O O O O Si Si O O Si Si Si O Si O O O Si O O O Si Si O O O Si O Si O O Si O Si O O Si O O O O O Si O O O O O O Si O Si Si O O O Si O O Si O O Hf O O O O O Hf O Hf Hf O O O Hf Hf O Hf Hf O O Hf Hf O O O O O O O O O Hf O O Hf Hf O O O O O O O Hf O O O Hf Hf Hf O Hf Hf O O O Hf O O O Hf O O O Hf O Hf O Hf O O O La Dy O O O Dy O O La Dy O O O O La La O Dy", "tags": "11101010110011101010101001111111010100000111000000000001100111001111000111221212221211212222211111112212122121221211212111211122221221122111212211111111111111111111", "positions_angstrom": [[0.282, 4.407, 10.524], [7.839, 8.204, 9.615], [9.841, 1.859, 12.001], [5.884, 2.443, 5.394], [0.865, 1.57, 11.394], [0.564, 1.267, 5.309], [7.361, 1.07, 11.947], [8.22, 1.629, 8.194], [8.935, 5.849, 8.868], [5.563, 6.925, 11.694], [4.979, 0.571, 7.159], [3.121, 4.092, 7.577], [4.749, 0.761, 11.967], [0.714, 9.168, 9.875], [1.959, 8.084, 12.086], [8.508, 2.124, 5.154], [9.902, 8.948, 12.177], [9.2, 8.319, 5.771], [1.446, 8.059, 8.923], [8.0, 7.351, 5.165], [5.6, 1.118, 9.627], [5.835, 0.018, 8.412], [0.837, 9.146, 11.521], [1.862, 1.843, 8.671], [3.276, 1.653, 5.525], [4.435, 7.736, 8.967], [8.455, 1.925, 9.749], [3.214, 4.926, 8.929], [7.939, 3.679, 11.669], [10.047, 5.737, 10.03], [6.265, 8.256, 12.101], [0.797, 6.683, 9.527], [7.012, 6.582, 7.442], [8.18, 5.203, 12.237], [3.934, 6.487, 6.064], [2.97, 8.151, 9.478], [9.583, 1.3, 7.391], [5.411, 6.386, 5.369], [4.66, 1.943, 6.344], [0.157, 7.94, 5.122], [6.974, 6.236, 5.841], [1.395, 0.134, 11.9], [3.144, 1.887, 9.741], [8.387, 2.187, 11.322], [1.915, 0.639, 7.58], [9.534, 1.0, 5.787], [1.792, 3.168, 7.709], [2.84, 7.321, 5.204], [8.152, 7.243, 8.402], [7.395, 0.229, 8.006], [2.162, 9.77, 5.319], [4.149, 7.168, 7.505], [7.429, 4.682, 5.523], [3.195, 5.057, 6.289], [1.643, 8.293, 5.702], [5.782, 2.2, 13.923], [5.116, 6.802, 10.134], [9.048, 9.944, 5.52], [7.467, 2.858, 7.436], [9.092, 6.189, 11.339], [4.587, 3.288, 11.338], [6.015, 0.896, 13.031], [4.41, 3.12, 7.433], [1.981, 0.748, 5.934], [4.527, 1.789, 10.679], [0.695, 1.674, 9.776], [5.373, 9.058, 8.837], [1.783, 2.678, 12.107], [7.337, 3.072, 5.828], [9.196, 7.953, 7.374], [1.437, 8.235, 7.298], [2.624, 6.953, 13.021], [6.521, 10.166, 13.912], [0.383, 8.799, 20.218], [2.183, 0.617, 23.45], [0.43, 7.016, 23.874], [7.486, 0.717, 19.943], [2.186, 9.864, 21.866], [7.423, 8.692, 20.25], [5.684, 9.871, 21.862], [9.182, 0.618, 23.448], [5.683, 7.344, 22.063], [9.244, 10.042, 19.545], [5.683, 0.621, 23.447], [1.97, 3.126, 18.054], [0.619, 0.681, 19.237], [5.683, 2.094, 22.057], [7.505, 2.148, 18.507], [7.434, 8.458, 22.346], [7.434, 4.575, 23.819], [5.683, 5.87, 23.451], [0.435, 3.203, 22.348], [3.934, 4.574, 23.823], [3.912, 4.584, 15.443], [7.538, 7.368, 18.653], [0.368, 1.97, 17.415], [9.048, 1.032, 17.882], [3.934, 8.681, 20.252], [8.972, 3.588, 18.06], [6.091, 0.895, 17.806], [0.433, 4.573, 23.819], [9.184, 7.339, 22.053], [2.427, 8.734, 18.052], [7.436, 7.018, 23.873], [9.255, 6.204, 18.382], [7.434, 3.208, 22.345], [2.183, 7.336, 22.06], [8.631, 8.957, 18.012], [3.932, 8.456, 22.35], [9.077, 4.744, 19.736], [7.434, 9.825, 23.821], [0.432, 9.823, 23.817], [7.383, 3.388, 20.17], [2.183, 2.086, 22.058], [4.181, 7.077, 16.525], [3.84, 0.549, 19.294], [3.931, 7.016, 23.878], [5.645, 4.753, 19.819], [9.184, 2.089, 22.059], [5.662, 8.721, 18.282], [3.998, 3.36, 20.115], [2.337, 4.443, 19.623], [3.933, 3.207, 22.348], [3.912, 7.369, 18.666], [5.898, 3.792, 17.868], [2.074, 9.9, 19.721], [2.183, 5.867, 23.452], [5.683, 4.622, 21.864], [3.933, 1.766, 23.874], [3.935, 9.825, 23.823], [5.628, 5.494, 16.536], [7.432, 1.768, 23.872], [9.181, 9.867, 21.863], [7.411, 5.894, 20.126], [5.681, 10.125, 19.705], [9.184, 4.616, 21.862], [0.433, 1.764, 23.877], [0.434, 3.941, 20.182], [2.507, 5.865, 16.038], [7.188, 6.881, 16.573], [9.183, 5.869, 23.446], [1.7, 0.77, 16.546], [0.434, 8.453, 22.345], [2.186, 4.615, 21.867], [4.359, 10.366, 16.007], [2.39, 5.854, 18.038], [8.979, 5.153, 16.172], [7.956, 9.249, 11.433], [6.626, 4.722, 15.063], [6.566, 5.674, 12.211], [10.287, 2.88, 15.723], [2.493, 4.394, 10.804], [8.926, 5.041, 13.646], [0.69, 5.455, 15.472], [6.49, 9.575, 16.157], [5.214, 4.144, 13.505], [5.666, 6.259, 18.469], [2.048, 5.454, 12.799], [2.478, 7.447, 14.575], [3.846, 5.877, 20.059], [3.956, 1.848, 17.377], [0.42, 3.804, 13.723], [4.229, 6.608, 12.631], [2.595, 9.37, 15.985]]}, "structure_after_r2SCAN": {"cell_angstrom": [10.5, 10.5, 29.0], "elements": "O O O O Si O O Si O Si O Si O O O O O Si Si O O Si Si Si O Si O O O Si O O O Si Si O O O Si O Si O O Si O Si O O Si O O O O O Si O O O O O O Si O Si Si O O O Si O O Si O O Hf O O O O O Hf O Hf Hf O O O Hf Hf O Hf Hf O O Hf Hf O O O O O O O O O Hf O O Hf Hf O O O O O O O Hf O O O Hf Hf Hf O Hf Hf O O O Hf O O O Hf O O O Hf O Hf O Hf O O O La Dy O O O Dy O O La Dy O O O O La La O Dy", "tags": "11101010110011101010101001111111010100000111000000000001100111001111000111221212221211212222211111112212122121221211212111211122221221122111212211111111111111111111", "positions_angstrom": [[0.238, 4.465, 10.563], [7.798, 8.213, 9.591], [9.778, 1.993, 11.98], [5.884, 2.443, 5.394], [0.802, 1.648, 11.392], [0.564, 1.267, 5.309], [7.264, 1.289, 11.923], [8.22, 1.629, 8.194], [8.939, 5.854, 8.85], [5.468, 7.038, 11.656], [4.979, 0.571, 7.159], [3.121, 4.092, 7.577], [4.679, 0.838, 11.953], [0.615, 9.24, 9.783], [1.762, 8.121, 11.932], [8.508, 2.124, 5.154], [9.718, 9.092, 12.062], [9.2, 8.319, 5.771], [1.406, 8.107, 8.914], [8.0, 7.351, 5.165], [5.604, 1.113, 9.633], [5.835, 0.018, 8.412], [0.67, 9.226, 11.429], [1.862, 1.843, 8.671], [3.276, 1.653, 5.525], [4.384, 7.777, 8.951], [8.462, 1.901, 9.742], [3.197, 4.944, 8.913], [7.886, 3.836, 11.462], [10.024, 5.794, 10.036], [6.191, 8.365, 12.027], [0.784, 6.728, 9.536], [7.012, 6.582, 7.442], [8.051, 5.325, 12.123], [3.934, 6.487, 6.064], [2.934, 8.249, 9.451], [9.583, 1.3, 7.391], [5.411, 6.386, 5.369], [4.66, 1.943, 6.344], [0.157, 7.94, 5.122], [6.974, 6.236, 5.841], [1.265, 0.183, 11.872], [3.138, 1.874, 9.718], [8.338, 2.322, 11.275], [1.915, 0.639, 7.58], [9.534, 1.0, 5.787], [1.792, 3.168, 7.709], [2.84, 7.321, 5.204], [8.152, 7.243, 8.402], [7.395, 0.229, 8.006], [2.162, 9.77, 5.319], [4.149, 7.168, 7.505], [7.429, 4.682, 5.523], [3.195, 5.057, 6.289], [1.643, 8.293, 5.702], [5.667, 2.349, 13.902], [5.031, 6.832, 10.11], [9.048, 9.944, 5.52], [7.467, 2.858, 7.436], [9.05, 6.294, 11.302], [4.549, 3.342, 11.271], [5.942, 1.063, 12.996], [4.41, 3.12, 7.433], [1.981, 0.748, 5.934], [4.51, 1.832, 10.643], [0.682, 1.741, 9.77], [5.36, 9.07, 8.832], [1.75, 2.723, 12.106], [7.337, 3.072, 5.828], [9.196, 7.953, 7.374], [1.437, 8.235, 7.298], [2.5, 7.082, 12.909], [6.498, 10.304, 13.79], [0.069, 9.123, 19.976], [1.869, 0.946, 23.219], [0.116, 7.345, 23.644], [7.172, 1.042, 19.746], [1.872, 10.193, 21.635], [7.139, 9.014, 20.019], [5.37, 10.2, 21.632], [8.868, 0.947, 23.217], [5.369, 7.673, 21.832], [8.924, 10.36, 19.32], [5.369, 0.95, 23.216], [1.701, 3.458, 17.802], [0.334, 1.008, 19.033], [5.369, 2.423, 21.826], [7.199, 2.452, 18.299], [7.12, 8.787, 22.115], [7.12, 4.904, 23.589], [5.369, 6.199, 23.22], [0.121, 3.532, 22.117], [3.62, 4.904, 23.592], [3.678, 4.759, 15.326], [7.241, 7.659, 18.461], [0.109, 2.261, 17.243], [8.761, 1.348, 17.701], [3.614, 8.996, 20.027], [8.657, 3.904, 17.844], [5.801, 1.17, 17.612], [0.119, 4.902, 23.589], [8.87, 7.668, 21.823], [2.153, 9.057, 17.818], [7.122, 7.347, 23.642], [8.967, 6.529, 18.189], [7.12, 3.537, 22.115], [1.869, 7.665, 21.829], [8.283, 9.289, 17.771], [3.618, 8.785, 22.119], [8.773, 5.055, 19.518], [7.12, 10.154, 23.59], [0.118, 10.152, 23.586], [7.082, 3.701, 19.951], [1.869, 2.415, 21.828], [3.91, 7.314, 16.334], [3.535, 0.865, 19.075], [3.617, 7.345, 23.647], [5.338, 5.046, 19.603], [8.87, 2.418, 21.828], [5.347, 9.003, 18.095], [3.687, 3.679, 19.892], [2.035, 4.758, 19.409], [3.619, 3.536, 22.117], [3.613, 7.674, 18.457], [5.597, 4.066, 17.669], [1.775, 10.207, 19.494], [1.869, 6.196, 23.221], [5.369, 4.951, 21.634], [3.619, 2.095, 23.643], [3.621, 10.154, 23.592], [5.366, 5.776, 16.36], [7.118, 2.097, 23.641], [8.867, 10.196, 21.632], [7.106, 6.202, 19.924], [5.363, 10.447, 19.482], [8.87, 4.945, 21.631], [0.119, 2.094, 23.647], [0.127, 4.234, 19.942], [2.263, 6.077, 15.874], [6.898, 7.189, 16.375], [8.869, 6.198, 23.215], [1.434, 1.072, 16.346], [0.12, 8.782, 22.114], [1.872, 4.944, 21.636], [4.084, 10.624, 15.775], [2.066, 6.182, 17.853], [8.725, 5.428, 15.982], [7.791, 9.447, 11.301], [6.402, 4.951, 14.934], [6.442, 5.766, 12.135], [9.994, 3.133, 15.553], [2.447, 4.426, 10.78], [8.721, 5.126, 13.552], [0.461, 5.674, 15.284], [6.268, 9.812, 16.023], [5.031, 4.276, 13.439], [5.375, 6.552, 18.271], [2.03, 5.537, 12.725], [2.254, 7.64, 14.416], [3.546, 6.193, 19.849], [3.674, 2.137, 17.118], [0.27, 3.966, 13.605], [4.126, 6.809, 12.592], [2.3, 9.66, 15.755]]}, "notes_on_the_results": {"known_limit": "Where our DFT code holds a lanthanide's 4f shell in the core, it uses pslibrary's PAW files with an added f projector. That projector was set by agreement with VASP, so a repeat in VASP isn't wholly independent. "}, "run_times": ["melt and quench of 2 cells with the learned potential PET-MAD, 64 runs (164 atoms): 2,774 to 5,912 s each on 4 vCPUs (AMD EPYC, Intel Xeon).", "r²SCAN relaxation in our DFT code, 128 runs (164 atoms): 111 to 2,070 s each on 16 vCPUs (AMD EPYC, Intel Xeon).", "HSE06 single point in our DFT code, 4 runs (164 atoms): 469 to 1,177 s each on 16 vCPUs (AMD EPYC, Intel Xeon)."]}